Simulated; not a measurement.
{"formula": "Pu2PCl2", "space_group": "R-3m", "property": "band gap", "method": {"name": "HSE06, without phonons or spin–orbit coupling", "program": "dft", "known_error": "In our tests HSE06 left no gap in two magnets that are measured to have one of about 1 eV or more."}, "notes": ["The calculation keeps the crystal's symmetry, so it could miss a gap that needs orbitals or charges to order, or atoms to pair.", "The remaining notes are on the crystal's structure and ground state.", "A partly filled 5f shell has several states in r²SCAN, and a calculation can end in one that is up to 0.1 eV per atom above the lowest, with another gap and another ranking of the magnetic orders. In our tests, r²SCAN's volumes for metals with moments on plutonium ran from 6% too small to 10% too large.", "The ground state's moments on plutonium are the spins alone, without the orbital moments that spin–orbit coupling brings. The real moments on plutonium, and their order, may be quite different, and in many such metals they vanish.", "DFT can miss strong correlation in the 5f bands of plutonium, so the real states at the Fermi level may be quite different.", "Without a U, r²SCAN+rVV10 can turn an insulating oxide or halide with moments into a metal.", "r²SCAN+rVV10 can give a metal moments that are too large, or that the real one lacks, and can choose the wrong order."], "caution": "The crystal's structure or ground state is in some doubt; see the notes after the results.", "values": {"band_gap_eV": 0.0}, "structure": {"cell": {"a": 4.072, "c": 27.624}, "sites": [["Pu", "6c", 0, 0, 0.3908], ["P", "3a", 0, 0, 0], ["Cl", "6c", 0, 0, 0.2176]], "relaxed_in": "r²SCAN+rVV10", "starting_structure": "a calculated one from the Alexandria database"}, "ground_state": {"method": "r²SCAN+rVV10", "program": "dft", "energy_above_hull_meV_per_atom": 45, "band_gap_eV": 0.0, "band_gap_with_spin_orbit_eV": 0.0, "magnetic_order": "antiferromagnetic"}, "notes_on_the_results": {"notes": ["The remaining notes are on the crystal's structure and ground state.", "In its magnetic order, a distortion strains the crystal by up to 0.9% and shifts atoms by up to 0.03 Å, which is averaged out in the structure that is given.", "Spin–orbit coupling takes the ground state's density of states at the Fermi level from 0.53 to 0.67 per eV per atom."]}, "run_times": {"this_property": ["HSE06 single point with band energies, 2 runs (20 atoms, 32 k-points, bands at 5 k-points, spin-polarised): 35 to 45 min each on 32 vCPUs (AMD EPYC).", "PBEsol+U single point, 3 runs (20 atoms, 6 k-points, spin-polarised): 32 to 60 s each on 4 vCPUs (Intel Xeon), summing to 2.3 min.", "PBEsol+U search for the lowest filling of the orbitals (20 atoms, 6 k-points, spin-polarised, light settings): 98 s on 4 vCPUs (AMD EPYC 9R45).", "Together these used 43 vCPU-hours."]}}